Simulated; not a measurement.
{"formula": "FeNi4Cu", "space_group": "Pmmm", "property": "Bader charges", "method": {"name": "r²SCAN, with Bader's analysis of the density", "program": "our DFT code", "known_error": "In our tests on over 100 crystals, our DFT code's and VASP's mean charges of an element differed by 0.01 e in the median, and by about 0.3 e at most, in perchlorates, where our DFT code's match a calculation with all the electrons."}, "notes": ["Sites are numbered by element in the order of the structure's list, and are given only where an element's atoms differ by 0.05 e or more.", "A Bader charge is not an oxidation state: in a salt it's usually smaller, and in an alloy it also counts how the atoms share the space.", "Our own script averages the atoms' charges, and gives any maximum of the density on a bond between two like atoms of a non-metal or metalloid to those atoms.", "Electrons between the atoms, as in an electride, count as an atom's unless the density has a maximum there.", "The remaining notes are on the crystal's structure and ground state.", "r²SCAN puts the magnetic metals Cr, Fe and Co too low in energy beside many of their compounds, so one that has been made can seem unstable, most of all where that element is among its competing phases.", "r²SCAN can give a metal moments that are too large, or that the real one lacks, and can choose the wrong order."], "caution": "The crystal's structure or ground state is in some doubt; see the notes after the results.", "structure": {"cell": {"a": 2.492, "b": 3.5, "c": 7.482}, "sites": [["Fe", "1a", 0, 0, 0], ["Ni", "2q", 0, 0, 0.3325], ["Ni", "2t", 0.5, 0.5, 0.1679], ["Cu", "1h", 0.5, 0.5, 0.5]], "relaxed_in": "r²SCAN", "starting_structure": "a calculated one from the Alexandria database"}, "values": {"mean_charges_e": {"Fe": 0.42, "Ni": -0.11, "Cu": 0.01}, "charges_of_unlike_sites_e": {"Ni1": -0.05, "Ni2": -0.16}, "mean_basin_volumes_Å3": {"Fe": 10.3, "Ni": 11.1, "Cu": 10.8}}, "ground_state": {"method": "r²SCAN", "program": "our DFT code", "energy_above_hull_meV_per_atom": 87, "magnetic_order": "ferromagnetic", "kind_of_order_is_decided_in_this_method": false}, "notes_on_the_results": {"notes": ["The remaining notes are on the crystal's structure and ground state.", "The magnetic order is undecided, since the lowest states are too close to rank with confidence."]}, "run_times": {"this_property": ["Our DFT code, r²SCAN single point with Bader charges (6 atoms, 1,408 k-points, spin-polarised): 3.1 min on 4 vCPUs (Intel Xeon)."]}}